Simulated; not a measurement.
{"material": "amorphous SiO₂/largely crystalline HfO₂ with an oxide layer of 50% Al and 50% Na", "family": "dipole layers between amorphous silica and largely crystalline hafnia", "design": {"dopant": "Na", "codopant": "Al", "share": 50}, "added_cations_1e14_per_cm2": {"Al": 3.63, "Na": 3.63}, "method": "Learned potentials made this structure. NEP89 quenched the two films, and PET-MAD relaxed them, and then, with every mass set to 25 u, melted the middle of the stack at 5000 K, held it at 3200 K for 4.5 ps, cooled it to 1400 K in 9 ps and then to 100 K, and relaxed it. r²SCAN at 500 eV (PAW, Γ point, dipole correction) then relaxed it for up to 12 steps, towards 0.12 eV/Å. Atoms tagged 0 stayed where the potentials put them, and those tagged 2 moved as one body. The undoped stacks' and crystalline oxides' values were calculated beforehand in the DFT code, with the same PAW files. A threshold shift is the vacuum step of a blank, which is the same stack with a layer of HfO₂, less this stack's.", "check_against_measurements": "This method missed its check: for six elements, differences between mean shifts were 0.32 V off, where 0.25 was allowed and predicting no change gives 0.44. That supports a large change's direction, and not its size. The other quantities are unchecked. Measured with Al alone, in other stacks: +40 mV for each 10¹⁴/cm² (Suarez-Segovia et al., IEEE Electron Device Letters), and +0.12 V for 0.56 nm of its oxide (Zheng et al., IEEE Transactions on Electron Devices, 2022). No measured shift was compared for Na.", "limits": "There is no silicon channel, gate metal or fixed charge, and the layer was put at the interface by hand. The potentials have no explicit long-range electrostatics. PET-MAD's energies favour large dipoles more than r²SCAN's do, so it probably exaggerates differences between layers. The slab's free faces can set its gap. The melt's height is fixed by an assumed volume for each oxide, which the added thickness mostly repeats.", "note": "This is one small glass. Its step scatters from glass to glass by 0.6 to 1.2 V, depending on the layer, so only the mean of many is a prediction. A state's shares are as the DFT code divides it among the atoms, and another division would give other shares.", "zero_of_the_shifts": "The blank only adds HfO₂ to HfO₂, which should shift nothing, yet its vacuum step lies 0.26 ± 0.05 V from that of the stack with no layer, for an unknown cause. So the zero of these shifts is unsure by about that much, and those from the blank were mostly more negative than the measured ones.", "threshold_shift_of_all_cells_V": {"mean": -0.811, "standard_error": 0.077, "cells": 125, "mean_from_the_stack_with_no_layer": -0.545}, "r2SCAN": {"vacuum_step_hafnia_less_silica_eV": -1.876, "slab_gap_eV": 3.743, "highest_filled_state_shares": {"O": 0.94, "Si": 0.04, "Hf": 0.01, "Al": 0.0, "Na": 0.02}, "lowest_empty_state_shares": {"O": 0.4, "Si": 0.01, "Hf": 0.59, "Al": 0.0, "Na": 0.0}, "threshold_shift_V": 1.128, "largest_force_left_eV_per_angstrom": 0.113, "dopants": {"Al": {"effective_coordination_number": 3.95, "oxygen_bond_angstrom": 1.757, "share_of_its_oxygens_on_Si": 0.31, "share_of_its_oxygens_on_Hf": 0.54}, "Na": {"effective_coordination_number": 3.9, "oxygen_bond_angstrom": 2.385, "share_of_its_oxygens_on_Si": 0.62, "share_of_its_oxygens_on_Hf": 0.38}}, "Si_O_Si_bridges": 42, "oxygens_on_one_Si": 12, "O_O_bonds": 0}, "structure_from_the_learned_potentials": {"cell_angstrom": [10.5, 10.5, 28.0], "elements": "O Si Si O Si Si O O O O O O O O Si Si O Si O O Si O Si O O O O O O O O O Si Si Si Si O Si O O O O O O O O O Si Si Si O O Si O Si Si Si O O Si O Si O O O O O O O O Si O O O O Hf O Hf Hf O O Hf O O Hf O O O O O O O O O Hf O O O O Hf Hf O Hf Hf Hf O O Hf O Hf O O Hf Hf Hf O Hf O Hf Hf O Hf O O O O O O O O O O O O Hf O O Hf O O Hf Hf O O Al Na O O O Al Na O O O Al Na Al O O Na", "tags": "0011110101001001111010101000011110000011100111111000010001011110000010012121122121112112222211121212122112222122222112121111111221211112222112121111111111111111", "positions_angstrom": [[3.792, 8.636, 7.615], [7.759, 6.128, 5.882], [9.746, 1.331, 9.472], [6.413, 0.511, 10.109], [10.492, 8.787, 8.92], [2.234, 9.31, 10.934], [2.529, 9.743, 5.686], [4.097, 5.093, 9.849], [0.84, 8.974, 7.489], [9.615, 7.403, 8.937], [9.82, 1.981, 8.018], [0.315, 0.647, 5.998], [1.03, 8.562, 10.162], [5.934, 2.507, 5.592], [5.158, 8.145, 8.356], [6.532, 0.226, 11.704], [0.783, 1.198, 18.83], [3.219, 1.011, 9.007], [1.693, 2.124, 12.504], [5.305, 6.587, 7.974], [1.062, 0.759, 13.116], [7.894, 6.068, 7.493], [3.479, 4.607, 11.312], [7.062, 10.428, 5.546], [6.452, 3.115, 9.603], [6.581, 5.103, 5.434], [7.075, 1.338, 7.744], [5.059, 8.904, 5.309], [7.426, 7.683, 5.473], [5.284, 8.198, 9.968], [3.212, 8.176, 11.532], [0.612, 1.687, 10.252], [7.81, 3.629, 10.392], [0.003, 4.905, 6.021], [1.467, 10.311, 6.771], [2.9, 5.617, 5.815], [6.392, 8.9, 7.614], [5.436, 4.038, 5.899], [4.315, 3.448, 12.107], [5.446, 7.338, 12.657], [8.679, 2.184, 10.352], [0.161, 3.307, 5.868], [8.515, 2.015, 5.695], [7.612, 4.168, 11.857], [1.671, 10.024, 12.258], [3.039, 2.216, 10.046], [7.735, 9.805, 12.227], [10.005, 0.188, 19.07], [6.11, 1.64, 8.993], [7.073, 1.446, 6.125], [10.377, 5.223, 7.62], [4.625, 1.343, 8.323], [3.629, 8.592, 5.979], [8.677, 4.826, 9.604], [6.535, 8.962, 5.975], [9.963, 1.967, 6.398], [4.356, 5.309, 8.239], [1.888, 4.182, 10.994], [9.2, 5.596, 5.3], [1.75, 2.577, 10.952], [3.111, 10.182, 9.919], [4.838, 8.343, 11.534], [9.681, 10.188, 9.278], [1.372, 5.433, 5.347], [4.016, 4.548, 5.228], [2.956, 5.472, 7.441], [5.168, 4.098, 7.515], [2.117, 0.875, 7.844], [9.978, 0.699, 13.058], [3.246, 7.139, 5.407], [9.157, 5.873, 8.473], [7.75, 8.977, 19.181], [4.259, 7.524, 22.772], [0.67, 6.373, 14.774], [0.761, 10.339, 22.727], [6.13, 10.1, 18.524], [4.487, 1.119, 18.905], [0.761, 3.719, 21.237], [4.261, 8.97, 21.25], [6.513, 3.948, 17.525], [6.013, 5.134, 20.755], [2.137, 5.743, 18.722], [6.388, 1.259, 17.322], [3.206, 9.856, 16.772], [4.26, 3.718, 21.239], [9.806, 2.702, 16.492], [9.429, 7.66, 16.733], [6.013, 10.384, 20.765], [0.76, 5.084, 22.712], [7.758, 10.338, 22.726], [7.763, 5.085, 22.712], [2.511, 5.132, 20.756], [5.802, 9.064, 16.903], [0.302, 9.257, 19.048], [2.78, 0.172, 18.625], [7.758, 2.28, 22.768], [1.558, 0.759, 14.652], [7.758, 7.525, 22.771], [3.271, 5.745, 12.437], [6.01, 6.38, 22.342], [6.823, 4.93, 15.639], [4.258, 2.278, 22.77], [0.761, 8.972, 21.252], [3.288, 0.923, 15.491], [5.388, 2.724, 13.653], [2.511, 2.604, 20.955], [9.511, 7.858, 20.96], [7.76, 8.971, 21.251], [9.509, 10.384, 20.77], [5.903, 5.556, 18.662], [6.01, 7.857, 20.959], [2.51, 10.385, 20.768], [9.51, 6.379, 22.342], [9.509, 1.137, 22.351], [2.51, 6.38, 22.342], [2.692, 1.879, 17.31], [8.149, 1.576, 16.3], [0.76, 2.28, 22.767], [0.961, 2.98, 17.479], [6.01, 1.133, 22.349], [4.241, 9.149, 19.06], [9.274, 7.47, 18.606], [3.587, 6.841, 15.085], [4.619, 0.855, 14.111], [8.798, 0.654, 18.145], [7.164, 2.946, 15.02], [8.277, 5.903, 14.882], [9.509, 2.605, 20.957], [4.264, 10.336, 22.724], [7.754, 6.192, 18.787], [4.261, 5.084, 22.712], [4.149, 6.59, 18.766], [0.496, 6.614, 19.115], [5.505, 4.901, 14.148], [4.22, 7.799, 17.099], [9.511, 5.132, 20.755], [6.008, 2.605, 20.956], [7.759, 3.72, 21.238], [2.511, 7.858, 20.96], [1.926, 4.71, 16.841], [4.882, 2.667, 17.626], [2.51, 1.135, 22.35], [5.697, 6.311, 16.724], [0.76, 7.525, 22.771], [2.016, 6.233, 15.791], [7.682, 6.319, 12.588], [8.191, 0.154, 15.012], [2.254, 7.228, 17.229], [6.578, 1.616, 12.514], [4.434, 6.224, 13.638], [6.124, 9.56, 14.583], [0.952, 3.954, 19.137], [4.347, 3.982, 19.051], [5.19, 9.838, 12.022], [9.598, 7.099, 15.088], [8.652, 2.567, 13.008], [8.894, 9.888, 13.546], [9.415, 8.271, 13.806], [4.375, 2.779, 15.672], [1.265, 6.962, 12.682]]}, "structure_after_r2SCAN": {"cell_angstrom": [10.5, 10.5, 28.0], "elements": "O Si Si O Si Si O O O O O O O O Si Si O Si O O Si O Si O O O O O O O O O Si Si Si Si O Si O O O O O O O O O Si Si Si O O Si O Si Si Si O O Si O Si O O O O O O O O Si O O O O Hf O Hf Hf O O Hf O O Hf O O O O O O O O O Hf O O O O Hf Hf O Hf Hf Hf O O Hf O Hf O O Hf Hf Hf O Hf O Hf Hf O Hf O O O O O O O O O O O O Hf O O Hf O O Hf Hf O O Al Na O O O Al Na O O O Al Na Al O O Na", "tags": "0011110101001001111010101000011110000011100111111000010001011110000010012121122121112112222211121212122112222122222112121111111221211112222112121111111111111111", "positions_angstrom": [[3.792, 8.636, 7.615], [7.759, 6.128, 5.882], [9.729, 1.327, 9.466], [6.406, 0.496, 10.053], [10.491, 8.789, 8.915], [2.233, 9.339, 10.92], [2.529, 9.743, 5.686], [4.104, 5.109, 9.831], [0.84, 8.974, 7.489], [9.621, 7.401, 8.939], [9.82, 1.981, 8.018], [0.315, 0.647, 5.998], [1.022, 8.578, 10.168], [5.934, 2.507, 5.592], [5.158, 8.145, 8.356], [6.52, 0.217, 11.636], [0.735, 1.263, 18.594], [3.22, 1.011, 8.997], [1.623, 2.215, 12.465], [5.305, 6.587, 7.974], [1.0, 0.824, 13.027], [7.894, 6.068, 7.493], [3.45, 4.611, 11.253], [7.062, 10.428, 5.546], [6.438, 3.121, 9.58], [6.581, 5.103, 5.434], [7.075, 1.338, 7.744], [5.059, 8.904, 5.309], [7.426, 7.683, 5.473], [5.292, 8.204, 9.958], [3.198, 8.192, 11.514], [0.601, 1.682, 10.229], [7.79, 3.632, 10.369], [0.003, 4.905, 6.021], [1.467, 10.311, 6.771], [2.9, 5.617, 5.815], [6.392, 8.9, 7.614], [5.436, 4.038, 5.899], [4.271, 3.438, 12.021], [5.451, 7.36, 12.6], [8.664, 2.193, 10.336], [0.161, 3.307, 5.868], [8.515, 2.015, 5.695], [7.557, 4.175, 11.83], [1.709, 10.108, 12.221], [3.014, 2.219, 10.023], [7.699, 9.753, 12.117], [9.966, 0.254, 18.84], [6.102, 1.647, 8.974], [7.073, 1.446, 6.125], [10.377, 5.223, 7.62], [4.625, 1.343, 8.323], [3.629, 8.592, 5.979], [8.673, 4.833, 9.607], [6.535, 8.962, 5.975], [9.963, 1.967, 6.398], [4.356, 5.309, 8.239], [1.858, 4.218, 10.9], [9.2, 5.596, 5.3], [1.719, 2.61, 10.899], [3.128, 10.174, 9.892], [4.82, 8.369, 11.501], [9.672, 10.184, 9.271], [1.372, 5.433, 5.347], [4.016, 4.548, 5.228], [2.956, 5.472, 7.441], [5.168, 4.098, 7.515], [2.117, 0.875, 7.844], [9.925, 0.72, 12.877], [3.246, 7.139, 5.407], [9.157, 5.873, 8.473], [7.709, 9.029, 18.936], [4.213, 7.594, 22.524], [0.655, 6.347, 14.518], [0.715, 10.409, 22.479], [6.077, 10.156, 18.282], [4.446, 1.173, 18.689], [0.715, 3.789, 20.989], [4.215, 9.04, 21.002], [6.484, 3.995, 17.334], [5.967, 5.204, 20.507], [2.083, 5.803, 18.484], [6.354, 1.315, 17.106], [3.153, 9.906, 16.558], [4.214, 3.788, 20.991], [9.768, 2.753, 16.269], [9.478, 7.678, 16.51], [5.966, 10.454, 20.517], [0.714, 5.154, 22.464], [7.712, 10.408, 22.478], [7.717, 5.155, 22.464], [2.465, 5.203, 20.508], [5.732, 9.12, 16.676], [0.26, 9.328, 18.816], [2.736, 0.231, 18.4], [7.712, 2.35, 22.52], [1.432, 0.83, 14.581], [7.712, 7.595, 22.522], [3.246, 5.752, 12.364], [5.963, 6.45, 22.094], [6.84, 4.976, 15.461], [4.212, 2.348, 22.522], [0.715, 9.042, 21.004], [3.22, 0.981, 15.306], [5.391, 2.752, 13.532], [2.465, 2.674, 20.706], [9.465, 7.928, 20.712], [7.714, 9.042, 21.003], [9.463, 10.454, 20.522], [5.863, 5.615, 18.423], [5.963, 7.927, 20.711], [2.464, 10.455, 20.519], [9.464, 6.449, 22.094], [9.463, 1.207, 22.103], [2.464, 6.45, 22.094], [2.666, 1.947, 17.118], [8.127, 1.609, 16.104], [0.714, 2.351, 22.518], [0.929, 3.041, 17.237], [5.964, 1.203, 22.101], [4.188, 9.214, 18.834], [9.236, 7.52, 18.376], [3.561, 6.888, 14.927], [4.55, 0.9, 13.945], [8.747, 0.706, 17.931], [7.153, 2.985, 14.854], [8.269, 5.969, 14.691], [9.463, 2.675, 20.708], [4.218, 10.406, 22.476], [7.728, 6.232, 18.542], [4.215, 5.154, 22.464], [4.107, 6.65, 18.529], [0.466, 6.69, 18.922], [5.498, 4.93, 14.014], [4.166, 7.837, 16.869], [9.465, 5.203, 20.506], [5.962, 2.675, 20.708], [7.713, 3.79, 20.989], [2.465, 7.929, 20.712], [1.893, 4.755, 16.599], [4.844, 2.716, 17.426], [2.464, 1.205, 22.102], [5.689, 6.37, 16.498], [0.714, 7.595, 22.523], [1.976, 6.268, 15.567], [7.644, 6.379, 12.419], [8.165, 0.162, 14.849], [2.187, 7.281, 16.997], [6.596, 1.599, 12.446], [4.427, 6.241, 13.529], [6.081, 9.63, 14.406], [0.906, 4.017, 18.889], [4.289, 4.052, 18.814], [5.163, 9.862, 11.982], [9.622, 7.126, 14.863], [8.67, 2.621, 12.945], [8.882, 9.894, 13.395], [9.473, 8.301, 13.598], [4.34, 2.826, 15.478], [1.189, 6.853, 12.401]]}, "run_times": ["melt and quench of 2 cells with the learned potential PET-MAD, 64 runs (160 atoms): 2,497 to 6,176 s each on 4 vCPUs (AMD EPYC, Intel Xeon).", "r²SCAN relaxation, 125 runs (160 atoms): 102 to 936 s each on 16 vCPUs (AMD EPYC, Intel Xeon).", "HSE06 single point, 4 runs (160 atoms): 386 to 855 s each on 16 vCPUs (AMD EPYC, Intel Xeon)."]}